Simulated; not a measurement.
{"formula": "GeS", "space_group": "Pnma", "property": "point defect", "of": {"defect": "N on S's site"}, "method": {"name": "HSE06 supercell at one k-point, with the atoms held where r²SCAN+rVV10 left them after a search in PBEsol, and corrected for its size", "program": "VASP 6.6.1, with our DFT code for the band gap and the permittivities, and pydefect 0.10.1 for the correction", "known_error": "Only two deep acceptors' levels were checked, which were 0.06 and 0.13 eV deeper than measured."}, "notes": ["Charges from +1 to −1 were calculated, in a supercell of 48 atoms whose images lie 9.6 Å apart. There, at one mean-value k-point, away from Γ, VASP relaxed six defect structures with PBEsol, and then, with r²SCAN+rVV10, the best at each charge that the defect held. A relaxation stops, often at its first step in the second functional, once it is predicted to gain under 4 meV more in the first or 8 meV in the second, and that gain is counted. One that runs out of steps may have up to 50 meV left. The size correction (after Kumagai and Oba) uses a static permittivity of 16 to 20 by axis.", "Only the nearest neighbours are listed, so longer bonds may be left out.", "The remaining notes are on the crystal's structure and ground state.", "The gap in r²SCAN+rVV10 is typically 20 to 30% too narrow, by our tests."], "values": {"host_band_gap_eV": 1.69, "stable_charges": [0, -1], "transition_levels": [{"charges": "0/-1", "above_valence_band_eV": 0.27, "below_conduction_band_eV": 1.42}]}, "structure": {"cell": {"a": 10.573, "b": 3.605, "c": 4.424}, "sites": [["Ge", "4c", 0.1244, 0.25, 0.1302], ["S", "4c", 0.3476, 0.25, 0.9902]], "relaxed_in": "r²SCAN+rVV10", "starting_structure": "a measured one from the Crystallography Open Database"}, "ground_state": {"method": "r²SCAN+rVV10", "program": "our DFT code", "energy_above_hull_meV_per_atom": 20, "magnetic_order": "none"}, "notes_on_the_results": {"notes": ["VASP then ran HSE06 on four of the defect's structures and on the perfect cell, with the atoms held. Those are the states that were stable in r²SCAN or might become so, and the hybrid hasn't tested any other charge. The valence-band top is the perfect cell's highest level, moved by r²SCAN's step from its k-point to the true top, and the gap of 1.7 eV is HSE06's by our DFT code.", "As the Fermi level rises through the gap, the defect's charge goes from 0 to −1. (0/−1) lies 0.27 eV above the valence-band top and 1.42 eV below the conduction-band bottom. No positive state was found to be stable in the gap (though the crossing (+1/0) lies only 0.04 eV inside the valence band).", "Counting from the valence-band top, the study from r²SCAN+rVV10's energies, in the same gap, has (0/−1) at 0.27 eV.", "At a charge of −1, it has 3 Ge at 1.94 Å, where S had 3 Ge at 2.43 Å, and lies 0.4 Å off the site. At a charge of 0, with one unpaired electron and 49% of the atoms' spin on one Ge and one N, it has 3 Ge at 1.88 to 1.97 Å, where S had 3 Ge at 2.43 Å, and lies 0.5 Å off the site."]}, "run_times": {"this_property": ["Our DFT code, r²SCAN single point, 2 runs (8 atoms): 4 s (60 k-points) and 7 s (240 k-points) on 4 vCPUs (AMD EPYC).", "Our DFT code, r²SCAN single point with band energies, 3 runs (8 atoms): from 4 s (60 k-points, bands at 14 k-points) to 10 s (60 k-points, bands at 100 k-points) on 4 vCPUs (AMD EPYC), summing to 21 s.", "Our DFT code, HSE06 single point with band energies (8 atoms, 96 k-points, bands at 3 k-points): 56 s on 16 vCPUs (AMD EPYC).", "Our DFT code, r²SCAN DFPT Γ-point phonons, permittivity and Born charges with their ground state (8 atoms, 120 k-points, 576-point k-mesh for the density and further k-points of its own for the field's response): 55 s on 16 vCPUs (AMD EPYC).", "pydefect, finite-size charge corrections, 13 runs: 2 to 3 s each on 4 vCPUs, summing to 28 s.", "Its runs, timed or not, include those on the perfect crystal, and the semilocal search for the defect's structures."]}}